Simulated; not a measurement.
{"formula": "Tm2Ti2O7", "space_group": "Fd-3m", "property": "point defect", "of": {"defect": "F on O's site", "site": ["O", "48f", 0.4176, 0.125, 0.125]}, "method": {"name": "HSE06 supercell at one k-point, with the atoms held where r²SCAN left them after a search in PBEsol, and corrected for its size", "program": "VASP 6.6.1, with our DFT code for the band gap and the permittivities, and pydefect 0.10.1 for the correction"}, "notes": ["Only the nearest neighbours are listed, so longer bonds may be left out.", "In such a compound of Ti, HSE06's gap may be too wide as well as too narrow, and the levels' depths err with it.", "The remaining notes are on the crystal's structure and ground state.", "A real form can lie above another if it is made at high pressure or temperature. DFT can also misrank two forms, as r²SCAN puts rutile above anatase, and hcp Co above bcc.", "Tm is calculated as trivalent, with its 4f electrons held in the core, so their moment and levels are left out. Its PAW file is pslibrary's, regenerated with an added f projector that was set by agreement with VASP.", "Tm's empty 4f level may really lie below the conduction band, and narrow the gap.", "The gap in r²SCAN is usually too narrow, unless a real 4f level lies inside it."], "caution": "Some of these results are doubtful; see the notes after them.", "values": {"host_band_gap_eV": 4.41, "stable_charges": null, "transition_levels": [{"charges": "+1/-1", "above_valence_band_eV": null, "below_conduction_band_eV": null}]}, "structure": {"origin_choice": 2, "cell": {"a": 9.996}, "sites": [["Tm", "16c", 0, 0, 0], ["Ti", "16d", 0.5, 0.5, 0.5], ["O", "8a", 0.125, 0.125, 0.125], ["O", "48f", 0.4176, 0.125, 0.125]], "relaxed_in": "r²SCAN", "starting_structure": "a calculated one from the Materials Project"}, "ground_state": {"method": "r²SCAN", "program": "our DFT code", "energy_above_hull_meV_per_atom": 16, "magnetic_order_without_4f_moments": "none"}, "notes_on_the_results": {"notes": ["Charges from +1 to −1 were calculated, in a supercell of 88 atoms whose images lie 10.0 Å apart. There, at one mean-value k-point, away from Γ, VASP relaxed ten defect structures with PBEsol, and then, with r²SCAN, the best at each charge that the defect held. A relaxation stops, often at its first step in the second functional, once it is predicted to gain under 4 meV more in the first or 8 meV in the second, and that gain is counted. One that runs out of steps may have up to 50 meV left. The size correction (after Kumagai and Oba) uses a static permittivity of over 200. Of two sites it is on the one that is lowest at a charge of +1, by 1.02 eV in PBEsol. Its other charges were started only there, and on another site its levels may differ.", "VASP then ran HSE06 on four of the defect's structures and on the perfect cell, with the atoms held. Those are the states that were stable in r²SCAN or might become so, and the hybrid hasn't tested any other charge. The valence-band top is the perfect cell's highest level, moved by r²SCAN's step from its k-point to the true top, and the gap of 4.4 eV is HSE06's by our DFT code. The 4f electrons of Tm are held in the core, so any band edge, level or trapping that they would bring is left out.", "The study in r²SCAN has these doubts. At a charge of −1, but for the move of the conduction-band bottom to HSE06's, electrons are bound hardly more deeply than in the perfect crystal, if at all, and may lie on the host. So that charge isn't counted. Whether a charge more negative than +1 is stable isn't known, since that turns on an energy that this method can't give. The hybrid ran only on its structures, so a level beside a charge of −1 isn't settled here either.", "As the Fermi level rises through the gap, the defect's charge seems to go from +1 to −1. (+1/−1) isn't settled, and came out 3.66 eV above the valence-band top and 0.75 eV below the conduction-band bottom. It takes more than one electron at once, but there the charge 0 lies 0.06 eV higher, so near that a negative U isn't shown.", "Counting from the valence-band top, the study from r²SCAN's energies, in the same gap, has (+1/−1) at 3.55 eV. Not all of that study's levels are settled.", "At a charge of +1, it has 2 Ti at 2.09 Å, 4 O at 2.54 Å and 2 Tm at 2.62 Å, where O had 2 Ti at 1.95 Å, 2 Tm at 2.43 Å and 4 O at 2.57 Å. At a charge of −1, it has 2 Ti at 2.11 Å, 4 O at 2.55 Å and 2 Tm at 2.66 Å, where O had 2 Ti at 1.95 Å, 2 Tm at 2.43 Å and 4 O at 2.57 Å.", "The remaining notes are on the crystal's structure and ground state.", "The crystal lies 16 meV per atom above another structure of this formula, one from the Materials Project in space group P2_1."], "on_the_method": {"known_error": "Twenty donors' levels were 0.13 eV from measured ones on average, but the eight deeper than 0.1 eV were 0.3 off and the worst 1.2."}}, "run_times": {"this_property": ["Our DFT code, r²SCAN single point (22 atoms, 4×4×4 k-mesh): 8 s on 4 vCPUs (AMD EPYC).", "Our DFT code, HSE06 single point with band energies (22 atoms, 3×3×3 k-mesh, bands at 1 k-point): 32 s on 16 vCPUs (AMD EPYC).", "Our DFT code, r²SCAN single point with band energies (22 atoms, 4×4×4 k-mesh, bands at 4 k-points): 5 s on 4 vCPUs (AMD EPYC).", "Our DFT code, r²SCAN DFPT Γ-point phonons, permittivity and Born charges with their ground state (22 atoms, 4×4×4 k-mesh, 6×6×6 k-mesh for the field's response in a reduced basis): 6.0 min on 16 vCPUs (AMD EPYC).", "pydefect, finite-size charge corrections, 15 runs: 2 to 6 s each on 4 vCPUs, summing to 39 s.", "Its runs, timed or not, include those on the perfect crystal, and the semilocal search for the defect's structures."]}}